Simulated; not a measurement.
{"formula": "Ti4PtC2", "space_group": "Cmcm", "property": "electric field gradients and quadrupole couplings", "method": {"name": "r²SCAN", "program": "dft", "known_error": "These runs use's own PAW data, which differ from the ground state's."}, "notes": ["The gradients are for atoms at rest. Vzz is the tensor's principal value of largest size. A coupling is the size of eQVzz/h, for the isotope's tabulated quadrupole moment Q (Stone, IAEA, INDC(NDS)-0833, 2021). A site's number counts its element's sites in the structure's order.", "Spin–orbit coupling is left out, which can move the gradients at and beside Pt. In our tests it moved some heavy elements' by next to nothing, and Bi's in Bi₂Se₃ by over half.", "We haven't compared a gradient at Pt with measurement, so the known error doesn't cover it."], "caution": "Some of these results are doubtful; see the notes after them.", "structure": {"cell": {"a": 3.114, "b": 10.512, "c": 11.174}, "sites": [["Ti", "4a", 0, 0, 0], ["Ti", "4c", 0, 0.4207, 0.25], ["Ti", "8f", 0, 0.2632, 0.6047], ["Pt", "4c", 0, 0.1087, 0.25], ["C", "8f", 0, 0.3654, 0.0587]], "relaxed_in": "r²SCAN", "starting_structure": "a calculated one from the Alexandria database"}, "values": {"sites": {"Ti1": {"Vzz_1e21_V_per_m2": 6.87, "asymmetry": 0.14, "isotope": "49Ti", "quadrupole_coupling_size_MHz": 41.0, "highest_NQR_line_MHz": 8.78}, "Ti2": {"Vzz_1e21_V_per_m2": -3.65, "asymmetry": 0.57, "isotope": "49Ti", "quadrupole_coupling_size_MHz": 21.8, "highest_NQR_line_MHz": 4.52}, "Ti3": {"Vzz_1e21_V_per_m2": 1.45, "asymmetry": 0.09, "isotope": "49Ti", "quadrupole_coupling_size_MHz": 8.68, "highest_NQR_line_MHz": 1.86}, "Pt": {"Vzz_1e21_V_per_m2": -27.7, "asymmetry": 0.86, "Vzz_axis": "along c"}, "C": {"Vzz_1e21_V_per_m2": 0.16, "asymmetry": 0.84}}}, "ground_state": {"method": "r²SCAN", "program": "dft", "energy_above_hull_meV_per_atom": 54, "magnetic_order": "none"}, "notes_on_the_results": {"notes": ["By Löwdin's projections in the DFT code, Pt's d orbitals hold 8.86 electrons, and dxy + dx²−y² − (dxz + dyz)/2 − dz² is −0.03, with z along the axis of Vzz. These counts move charge from anions to cations, so they compare only between sites with like neighbours, and to about 0.03 electron. A positive imbalance makes Vzz more positive, but uneven p orbitals, which aren't counted, often outweigh it.", "The gradient at Pt is what is left of large parts that cancel.", "At Ti1, Ti2, Ti3 and C, a coarser mesh of k-points may change the gradient by up to a quarter, or by 0.04 × 10²¹ V/m² where it is small.", "Where the asymmetry is near 1, Vzz's sign and axis say little."]}, "run_times": {"this_property": ["r²SCAN single point with electric field gradients (14 atoms, 960 k-points): 74 s on 4 vCPUs (Intel Xeon).", "r²SCAN single point with electric field gradients on a coarser k-mesh as a check (14 atoms, 576 k-points): 2.0 min on 4 vCPUs (Intel Xeon).", "r²SCAN single point (14 atoms, 576 k-points): 14 s on 16 vCPUs (AMD EPYC).", "Together these used 17 vCPU-minutes."]}}